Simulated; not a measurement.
{"what": "Modifying a surface, as before an etch: OH replaced by F, on Si₀.₅Ge₀.₅(100), with OH on each dimer's Si and H on its Ge, on alternate sides of the row", "coverage": "2 exchanges in the cell, which is 1.6 per nm², or 1/4 for each (1×1) cell of the unreconstructed face", "series": "The coverage changes, through 1, 2, 3 and 4 in the cell.", "method": "Plane-wave PAW DFT in our DFT code, with a smooth cutoff centred on 570 eV, a Γ-centred 3×3 mesh, a dipole correction, and Gaussian smearing of 0.02 eV, extrapolated to zero. Slabs and gases were relaxed in r²SCAN+rVV10. RPBE, rev-vdW-DF2 and HSE06 are single points on the r²SCAN+rVV10 structures and lattice, and of those only rev-vdW-DF2 has dispersion. The cell keeps the untreated lattice, so a modified layer can be strained. Energies have no zero-point, thermal or spin–orbit terms, and none is a barrier. Each slab's energy had a search for lower electronic states, spin-polarised ones included (a lighter one in HSE06). Each gas is the lowest of a few shapes, in each functional's own lowest spin, which needn't be the measured ground state.", "starting_surface": "Ge₂₈H₂₄O₄Si₂₈, over 122.5 Å². The slab was cut from the bulk crystal, with 7 atomic layers and an H-capped back. The lowest 2 layers and their H are held. The best arrangements from annealing with the learned potential PET-MAD-S were at most 0.01 eV lower in DFT. The alloy is one random arrangement, with each layer half Ge and every dimer Si–Ge, whereas Ge gathers at a real face.", "search": "Basin hopping with short anneals, on the learned potentials PET-MAD-XS and PET-MAD-S (1.6), which have no spin, tried 4,436 structures, with the added atoms on the surface, in its bonds and beneath it. The lowest structures with other added elements were also tried here, first on a learned potential. The surface's own atoms could move, but none was added or lost beyond the exchange, which fixes only the net composition. A structure didn't count if a molecule had come off (but for a hydride that hydrogen bonds hold), if two like added atoms had bonded, if one lay among the held atoms, or if it stood over 6 Å above the starting top. Nor did a plain overlayer beneath which Si and Ge had changed places, though in r²SCAN+rVV10 two such exchanges together lowered the bare face's mean reaction energies with H, F, Cl and Br by 1 to 14% (0.06 to 0.77 eV a cell). Nor did one in which another OH had come apart, though that can be downhill by itself. DFT calculated 16 of them and relaxed 4, with PET-MAD-S choosing the optimiser's steps. The lowest in this cell needn't be the real surface's form, nor one that it can reach.", "known_errors": "This kind's check against measurements passed for structures, and missed for energies and levels. In r²SCAN+rVV10, 25 bond lengths of adatoms on metals, Si and Ge were off by a mean 1.3% (0.03 Å), and the commonest site was right in all 30 layers, though for I on Ni(100) the lowest structure was a rebuilt one, and not the measured overlayer. It overbound H, O, Cl and I on metals by a mean 12% of the bond to the free atom (0.41 eV in 14 cases, against a mark of 8%), and by 28% in the four with a halogen. On those 14, rev-vdW-DF2 erred by 12% and RPBE by 5%. They take the lowest calculated coverage, which can be below the measured one. In r²SCAN+rVV10, eight changes of a work function, ionisation energy or electron affinity were off by a mean 38% (0.51 eV, against a mark of 25%), and 11 of 12 measured signs were right. The largest error was 87% (2.6 eV), for O on diamond, where the search found a rebuilt layer that the real surface needn't have. No binding energy was checked on a semiconductor. Against nine measured enthalpies of reactions among main-group gases, the bare electronic energies were off by a mean 2% (0.16 eV) in r²SCAN+rVV10, 8% in RPBE, 5% in rev-vdW-DF2 and 2% in HSE06. Against four of tungsten's fluorides, which also lack spin–orbit coupling, r²SCAN+rVV10 overbound by a mean 7% (0.9 eV). Removal energies haven't been checked against measurements, and aren't etch rates. They can jump by several eV between coverages, with how well the hole heals. Of about 1,600 whose remaining atoms another calculation also reached, a fifth were over 10% lower with the rest in its lowest known form. RPBE's removal energies can be far below the others'. In one test each on Si, TiN and HfO₂, relaxing the slabs in RPBE at its own volume raised them by 1, 5 and 19% (up to 0.65 eV), which closed under a fifth of that difference. A second search, twice as hard and from another seed, ended over 0.05 eV a cell above or below the first in 3 of 78 plain overlayers, and in 33 of 76 rebuilt layers. Those 33 differed by a median 3% of the mean reaction energy (0.04 eV), and four by over 10%. On the same structures and one k-point, VASP differed from our DFT code by a mean 0.7% in both 173 reaction energies (0.01 eV) and 100 removal energies (0.03 eV).", "lowest_structure_in_r²SCAN+rVV10": "The added atoms lie on the surface, and break none of its back bonds.", "reaction_energies_eV (negative is downhill)": [{"reaction": "OH(surface) + HF(g) → F(surface) + H₂O(g)", "mean_from_the_starting_surface": {"r²SCAN+rVV10": -0.41, "RPBE": -0.44, "rev-vdW-DF2": -0.39, "HSE06": -0.42}, "methods_on_its_sign": "they agree", "mean_from_1_to_2_in_the_cell": {"r²SCAN+rVV10": -0.42, "RPBE": -0.44, "rev-vdW-DF2": -0.39, "HSE06": -0.43}}, {"reaction": "OH(surface) + 1/2 F₂(g) → F(surface) + 1/2 O₂(g) + 1/2 H₂(g)", "mean_from_the_starting_surface": {"r²SCAN+rVV10": -0.74, "RPBE": -0.78, "rev-vdW-DF2": -0.67, "HSE06": -0.71}, "methods_on_its_sign": "they agree"}], "taking_off_an_atom": {"about": "The energy to take one atom of the surface into the gas, alone or with ligands from within 5 Å. PET-MAD-S ranked up to 12 unlike atoms that have enough within that reach, mostly with only their own and the nearest others, and DFT relaxed what the easiest of those left behind. That had no further search, so each value is an upper bound on its reaction's energy in this cell. A lone atom was taken from a modified site. Bonds and moves are net changes, since a like atom can drop into the hole. Only these products were tried.", "from_this_surface": [{"leaves_as": "SiF(g)", "its_unpaired_electrons_in_r²SCAN+rVV10": 1, "energy_eV": {"r²SCAN+rVV10": 5.73, "RPBE": 4.54, "rev-vdW-DF2": 5.04, "HSE06": 5.54}, "methods_on_the_sign": "they agree", "bonds_cut": {"Ge–Si": 3}, "its_ligands": "It had 1 of its 1 ligand already. For this product no atom was tried with its neighbours' ligands, which could cost less.", "atoms_tried": 2, "largest_move_of_the_rest_Å": 1.27}], "from_the_starting_surface": [{"leaves_as": "Si(g)", "its_unpaired_electrons_in_r²SCAN+rVV10": 2, "energy_eV": {"r²SCAN+rVV10": 6.33, "RPBE": 5.66, "rev-vdW-DF2": 5.86, "HSE06": 6.26}, "methods_on_the_sign": "they agree", "bonds_cut": {"Si–Si": 2, "Ge–Si": 1, "Si–O": 1}, "net_bonds_gained_by_the_rest": {"Si–O": 2}, "atoms_tried": 6, "largest_move_of_the_rest_Å": 2.49}, {"leaves_as": "GeH(g)", "its_unpaired_electrons_in_r²SCAN+rVV10": 1, "energy_eV": {"r²SCAN+rVV10": 5.8, "RPBE": 4.65, "rev-vdW-DF2": 5.09, "HSE06": 5.7}, "methods_on_the_sign": "they agree", "bonds_cut": {"Ge–Ge": 2, "Ge–Si": 1}, "its_ligands": "It had 1 of its 1 ligand already. For this product no atom was tried with its neighbours' ligands, which could cost less.", "atoms_tried": 4, "largest_move_of_the_rest_Å": 1.98, "doubts": ["Some of these results are doubtful; see the notes after them."], "notes_on_the_results": {"doubts": ["It has little or no gap in r²SCAN+rVV10, and the mesh was chosen for a slab with one.", "In HSE06 the program warned of: unconfirmed state."]}}]}, "the_modified_layer": {"about": "All in r²SCAN+rVV10, as means over each group. For the surface's own atoms, two numbers are the values before and after the modification. Bonds are judged by distance. A back bond joins two of the starting surface's atoms, other than H and terminal groups, and counts as broken once it's 25% longer or another atom has gone into it. ICOHP (more negative for a stronger covalent bond, and not a bond energy) and the bond order ICOBI come from our DFT code's own, still provisional projection, and compare only between bonds of the same elements. Bader's charges are left out where their basins are in doubt. Löwdin's depend on the projection, and show only trends.", "added_atoms": [{"atoms": "2 F, bonded to 1 Si", "height_over_those_Å": 1.51, "Bader_charge_e": -0.89, "Löwdin_charge_e": -0.47, "F–Si": {"length_Å": 1.612, "ICOHP_eV": -8.02, "ICOBI": 0.65}}], "lowest_and_highest_added_atom_over_the_starting_top_Å": [-0.63, -0.61], "mean_distance_to_the_nearest_like_added_atom_Å": {"F": 7.76}, "the_surface's_atoms": [{"atoms": "2 Si, bonded to 1 F of the added atoms", "rise_Å": -0.04, "Bader_charge_e": [1.12, 1.07], "change_of_Löwdin_charge_e": 0.07, "back_bonds_an_atom": {"before": 3.0, "kept": 3.0}, "kept_back_bonds": {"to": "Ge, Si", "length_Å": [2.405, 2.4], "ICOHP_eV": [-5.38, -5.46], "ICOBI": [0.871, 0.883]}}], "broken_back_bonds_in_the_cell": 0}, "levels_eV": {"about": "The edges are the highest filled and lowest empty levels on the mesh, from the vacuum over the top face. The whole slab's are often states of its untreated back, so the upper half's take only levels with a third or more of their weight above about the starting slab's middle, and can jump by 1 eV or more as a level crosses that share. They are a thin slab's, which may be surface states, and aren't the bulk's ionisation energy or electron affinity.", "edges": {"r²SCAN+rVV10": {"before": {"whole_slab": [-4.7, -3.37], "upper_half": [-4.7, -3.37]}, "after": {"whole_slab": [-5.17, -3.85], "upper_half": [-5.17, -3.85]}}, "HSE06": {"before": {"whole_slab": [-4.96, -3.23], "upper_half": [-4.96, -3.23]}, "after": {"whole_slab": [-5.43, -3.71], "upper_half": [-5.43, -3.71]}}}, "rise_of_the_vacuum_level_over_the_held_atoms'_potential": {"r²SCAN+rVV10": 0.48, "RPBE": 0.46, "rev-vdW-DF2": 0.46, "HSE06": 0.48}}, "other_structures": {"others_that_r²SCAN+rVV10_relaxed_to_within_0.01_to_0.2_eV_a_cell": 1, "some_with_other_sites_or_bonds (which needn't be the next lowest)": [{"r²SCAN+rVV10_energy_above_this_one_eV_a_cell": 0.67, "added_atoms": "2 F bonded to 1 Si. Broken bonds of the surface's own: 1."}]}, "structure": {"about": "Relaxed in r²SCAN+rVV10, in Cartesian Å, and without its 56 deepest atoms.", "cell": [[11.067, 0.0, 0.0], [0.0, 11.067, 0.0], [0.0, 0.0, 31.0]], "added": ["F 10.86 5.63 12.61", "F 5.35 0.02 12.58"], "others": ["H 6.15 6.06 13.17", "H 0.60 0.46 13.15", "O 5.55 5.53 12.64", "H 8.19 2.99 12.60", "O 11.05 11.04 12.60", "H 2.83 2.49 12.58", "H 2.67 8.55 12.57", "H 8.37 8.13 12.55", "Ge 7.77 3.34 11.17", "Ge 3.25 2.18 11.14", "Ge 2.26 8.89 11.13", "Si 6.05 5.09 11.12", "Ge 8.79 7.79 11.11", "Si 10.52 6.06 11.10", "Si 0.49 10.61 11.08", "Si 4.99 0.46 11.08", "Ge 4.22 4.09 9.95", "Ge 6.85 1.44 9.94", "Ge 1.31 6.99 9.93", "Si 9.77 9.62 9.91", "Ge 9.64 4.22 9.85", "Si 6.98 6.84 9.83", "Si 4.08 9.76 9.83", "Si 1.45 1.29 9.81"]}, "run_times": ["r²SCAN+rVV10 relaxation of the starting surface in our DFT code, with other functionals' single points (84 atoms): 1,372 s on 16 vCPUs (AMD EPYC 9755).", "r²SCAN+rVV10 relaxations of a gas in our DFT code, with other functionals' single points, 8 runs (1 to 3 atoms): 29 to 1,851 s each on 8 vCPUs (AMD EPYC).", "r²SCAN+rVV10 relaxations with the treatment undone, in our DFT code (84 atoms): 667 s on 16 vCPUs (AMD EPYC).", "r²SCAN+rVV10 relaxations of the surfaces that products leave behind, in our DFT code, with other functionals' single points (82 atoms): 19,327 s on 32 vCPUs (Intel Xeon).", "HSE06 single points in our DFT code, from r²SCAN+rVV10's states (82 atoms): 141 s on one H100.", "basin hopping on the learned potentials PET-MAD-XS and PET-MAD-S (1.6), 2 runs (82 atoms): 806 to 847 s each on 16 vCPUs (AMD EPYC).", "r²SCAN+rVV10 relaxations of a coverage's candidates in our DFT code, with other functionals' single points (82 atoms): 2,919 s on 16 vCPUs (Intel Xeon).", "relaxations with a learned potential, and not DFT (82 atoms): 1 s on one shared H100.", "r²SCAN+rVV10 relaxations of the surfaces that products leave behind, in our DFT code, with other functionals' single points (80 atoms): 3,548 s on 16 vCPUs (Intel Xeon).", "HSE06 single points in our DFT code, from r²SCAN+rVV10's states (80 atoms): 5,771 s on 32 vCPUs (Intel Xeon)."]}